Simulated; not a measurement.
{"formula": "GeS2", "space_group": "I4_1/acd", "property": "surface energy and band edges", "of": {"face": "(1 1 0)", "termination": "S, with Ge at 0.37 Å beneath it as cut"}, "method": {"name": "r²SCAN+rVV10 on a slab, with HSE06 for the band edges that are marked so", "program": "dft", "known_error": "In our tests on ten faces, ionisation energies were on average 0.4 eV off in HSE06 and 0.8 in r²SCAN, and up to 1.1 and 1.7 too low (MgO), and seven faces' affinities 0.3 and 0.4 eV off on average, and up to 0.9 and 1.2; the surface energy is untested."}, "notes": ["The band edges are the crystal's own, and leave out the face's states in the gap.", "The cut isn't flat, but goes round some atoms.", "The cut breaks 2.7 Ge–S (2.22 Å) bonds per nm², for the two new faces together.", "The slab is bare and stoichiometric. A learned potential (PET-OMat) chose its cut and starting positions, from which r²SCAN+rVV10 relaxed it, with its middle held. A reconstruction may have been missed.", "The remaining notes are on the crystal's structure and ground state.", "The gap in r²SCAN+rVV10 is typically 20 to 30% too narrow, by our tests."], "caution": "Some of these results are doubtful; see the notes after them.", "structure": {"origin_choice": 2, "cell": {"a": 11.046, "c": 18.837}, "sites": [["Ge", "32g", 0.0943, 0.1247, 0.3109], ["S", "16d", 0, 0.25, 0.0137], ["S", "16e", 0.2125, 0, 0.25], ["S", "32g", 0.0307, 0.0136, 0.8759]], "relaxed_in": "r²SCAN+rVV10", "starting_structure": "a calculated one from the Materials Project", "slab": {"atoms": 144, "thickness_A": 23.4, "surface_cell": {"a": 12.24, "b": 12.24, "gamma": 100.7}}}, "values": {"surface_energy_J_per_m2": 0.7, "ionisation_energy_eV": 6.47, "electron_affinity_eV": 3.93, "ionisation_energy_hse06_eV": 6.89, "electron_affinity_hse06_eV": 3.54, "gap_at_face_eV": 0.89, "filled_surface_states_above_valence_top_eV": 0.6, "empty_surface_states_below_conduction_bottom_eV": 1.06, "tensile_surface_stress_averaged_over_directions_N_per_m": 0.1, "outer_atoms_move_out_from_slab_middle_A": {"S": -0.02}}, "ground_state": {"method": "r²SCAN+rVV10", "program": "dft", "energy_above_hull_meV_per_atom": 0, "magnetic_order": "none"}, "notes_on_the_results": {"notes": ["The face's states suggest that broken Ge–S bonds are left dangling, and a face that rebonds can have a far lower energy and other band edges.", "Another cut of this face gives 0.67 J/m²."]}, "run_times": {"this_property": ["The learned potential PET-OMat, first guess at the structure, which DFT may not use (48 atoms): 14 s on 4 vCPUs (AMD EPYC).", "The learned potential PET-OMat, screening and relaxations of candidate slabs, 5 runs: from 96 s (at most 128 atoms, 1 face) to 14 min (at most 200 atoms, 7 faces) on 16 vCPUs (AMD EPYC), summing to 27 min.", "r²SCAN+rVV10 relaxation in a fixed cell, 12 runs (cell with vacuum): from 67 s (96 atoms, 4 k-points, 7 steps) to 5.9 min (144 atoms, 9 k-points, 7 steps) on 16 vCPUs (AMD EPYC), summing to 33 min.", "r²SCAN+rVV10 single point, 27 runs: from 9 s (48 atoms, 16 k-points) to 5.9 min (144 atoms, 20 k-points, cell with vacuum) on 16 vCPUs, summing to 46 min.", "r²SCAN+rVV10 single point with band energies, 6 runs: from 9 s (48 atoms, 2×2×2 k-mesh, bands at 1 k-point) to 7.8 min (144 atoms, 20 k-points, bands at 14 k-points, cell with vacuum) on 16 vCPUs (AMD EPYC), summing to 26 min.", "HSE06 single point with band energies (48 atoms, 9 k-points, bands at 2 k-points): 38 s on 32 vCPUs (AMD EPYC).", "HSE06 single point, 5 runs (96 atoms, cell with vacuum): from 95 s (1 k-point) to 16 min (4 k-points) on 16 vCPUs (AMD EPYC), summing to 40 min.", "Together these used 46 vCPU-hours.", "These runs were for 7 cuts of its faces together."]}}